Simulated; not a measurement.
{"formula": "Hg3AsS4Br", "space_group": "P6_3mc", "property": "relaxed structure and ground state", "method": {"name": "HSEsol", "program": "dft", "in_general": "The crystal is relaxed with density functional theory in a plane-wave PAW code, using HSEsol, a hybrid of PBEsol with a quarter of exact exchange at short range, with spin. DFT starts from a learned potential's guess (PET-MAD or PET-OMat) where that lies near the starting structure, and from the starting structure too where the guess goes far. A few collinear magnetic orders are tried wherever a moment survives, and the relaxation keeps the starting symmetry unless such an order lowers it. All this is at 0 K, for perfectly ordered crystals, without zero-point energy, spin–orbit coupling, a Hubbard U or long-range dispersion forces. Here r²SCAN relaxes each crystal first and searches its magnetic orders. HSEsol then relaxes it again on a coarser k-mesh, and its energy is corrected to the usual mesh by the change that r²SCAN shows between the two. In HSE06, where we tested it, that leaves an error of about 2 meV per atom in an insulator, and up to 20 in a metal. Where both functionals give a crystal no moments and a gap of over 0.15 eV, and r²SCAN shows that the coarser mesh displaces its structure, that is corrected in the same way.", "caveats": ["HSEsol keeps HSE06's screening length, which HSE06's authors chose partly by its agreement with 13 solids' measured band gaps, and this crystal may have been among them."]}, "values": {"volume_Å3_per_atom": 24.97, "density_g_per_cm3": 6.54, "formation_energy_eV_per_atom": -0.306, "band_gap_eV": 2.37, "least_direct_gap_eV": 2.61, "magnetic_order": "none"}, "structure": {"cell": {"a": 7.415, "c": 9.437}, "sites": [["Hg", "6c", 0.4965, 0.5035, 0], ["As", "2a", 0, 0, 0.0147], ["S", "2b", "1/3", "2/3", 0.1331], ["S", "6c", 0.1493, 0.8507, 0.3872], ["Br", "2b", "1/3", "2/3", 0.7165]], "relaxed_in": "HSEsol", "starting_structure": "a measured one from the Crystallography Open Database", "before_relaxation": {"space_group": "P6_3mc", "cell": {"a": 7.43, "c": 9.364}, "sites": [["Hg", "6c", 0.4954, 0.5046, 0], ["As", "2a", 0, 0, 0.018], ["S", "2b", "1/3", "2/3", 0.137], ["S", "6c", 0.1488, 0.8512, 0.3852], ["Br", "2b", "1/3", "2/3", 0.7216]]}}, "measured": ["Measured at an unlisted temperature: a = 7.430 Å and c = 9.364 Å (Inorganic Chemistry, 2000; COD 4321634). The relaxed volume is 0.4% larger. In the measured cell, the relaxed fractional coordinates put every atom within 0.05 Å of its measured place."], "notes_on_the_results": {"notes": ["Relaxed Hg₃AsS₄Br: space group P6_3mc, 18 atoms in the primitive cell, 24.97 Å³ per atom, 6.54 g/cm³", "Neighbours: Hg has 3 S (1 at 2.44 and 2 at 2.52 Å) and 2 Br at 2.99 and 3.40 Å. As has 3 S at 2.26 Å [AsS₃ trigonal pyramid]. S1 has 3 Hg at 2.44 Å. S2 has 1 As at 2.26 Å and 2 Hg at 2.52 Å. Br has 6 Hg (3 at 2.99 and 3 at 3.40 Å). The shortest Hg–Hg distance is 3.63 Å and Hg–As 3.71 Å.", "The strongest bonds, judged by their lengths, form a three-dimensional network, which would be layers without the Hg–Br bonds of 3.40 Å or more.", "Formation energy: −0.306 eV per atom, from solid Hg (space group R-3m), black As (space group Cmce; HSEsol puts this form 19 meV per atom lower than grey As), orthorhombic S₈ (space group Fddd) and solid Br₂ (space group Cmce).", "Magnetism: no moments.", "r²SCAN had relaxed the crystal to 26.09 Å³ per atom.", "Band gap (HSEsol): 2.37 eV, indirect, from a point near k = (0.23, 0.2, 0) to a point near k = (0, 0, 0.2). The least direct gap is 2.61 eV, at Γ. On this structure r²SCAN's gap is 1.89 eV, and its least direct gap is 2.11 eV. Here k is in the reciprocal axes of the conventional cell."]}, "run_times": {"this_calculation": ["The learned potential PET-MAD, first guess at the structure, which DFT may not use (18 atoms): 10 s on 4 vCPUs (AMD EPYC).", "r²SCAN single point, 3 runs (18 atoms): from 11 s (18 k-points) to 33 s (3×3×3 k-mesh, spin-polarised) on 4 vCPUs (AMD EPYC), summing to 67 s.", "r²SCAN relaxation (18 atoms, 3×3×3 k-mesh, 7 steps): 44 s on 4 vCPUs (AMD EPYC).", "r²SCAN relaxation (18 atoms, 100 k-points, 2 steps): 11 s on 16 vCPUs (AMD EPYC).", "HSEsol relaxation (18 atoms, 18 k-points, 6 steps): 6.9 min on 16 vCPUs (Intel Xeon).", "r²SCAN single point with band energies (18 atoms, 3×3×3 k-mesh, bands at 35 k-points): 10 s on 16 vCPUs (AMD EPYC).", "r²SCAN single point with band energies, 2 runs (18 atoms, 3×3×3 k-mesh): 31 s (bands at 14 k-points) and 34 s (bands at 23 k-points) on 4 vCPUs (AMD EPYC).", "HSEsol single point with band energies (18 atoms, 3×3×3 k-mesh, bands at 2 k-points): 74 s on 16 vCPUs (AMD EPYC).", "Together these used 2.5 vCPU-hours."]}}